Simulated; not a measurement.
{"formula": "SrNiIrSn2", "space_group": "I-4m2", "property": "Bader charges", "method": {"name": "r²SCAN, with Bader's analysis of the density", "program": "our DFT code", "known_error": "In our tests on over 100 crystals, our DFT code's and VASP's mean charges of an element differed by 0.01 e in the median, and by about 0.3 e at most, in perchlorates, where our DFT code's match a calculation with all the electrons."}, "notes": ["A Bader charge is not an oxidation state: in a salt it's usually smaller, and in an alloy it also counts how the atoms share the space.", "Our own script averages the atoms' charges, and gives any maximum of the density on a bond between two like atoms of a non-metal or metalloid to those atoms.", "Electrons between the atoms, as in an electride, count as an atom's unless the density has a maximum there.", "The values leave out spin–orbit coupling."], "caution": "The crystal's structure or ground state is in some doubt; see the notes after the results.", "values": {"mean_charges_e": {"Sr": 1.41, "Ni": -0.23, "Ir": -1.18, "Sn": 0.0}, "mean_basin_volumes_Å3": {"Sr": 19.2, "Ni": 16.6, "Ir": 26.1, "Sn": 24.6}}, "structure": {"cell": {"a": 4.421, "c": 11.382}, "sites": [["Sr", "2a", 0, 0, 0], ["Ni", "2c", 0, 0.5, 0.25], ["Ir", "2d", 0, 0.5, 0.75], ["Sn", "4e", 0, 0, 0.3676]], "relaxed_in": "r²SCAN", "starting_structure": "a calculated one from the Alexandria database"}, "ground_state": {"method": "r²SCAN", "program": "our DFT code", "energy_above_hull_meV_per_atom": 92, "magnetic_order": "antiferromagnetic", "kind_of_order_is_decided_in_this_method": false}, "notes_on_the_results": {"notes": ["The remaining notes are on the crystal's structure and ground state.", "The magnetic order is undecided, since the lowest states are too close to rank with confidence. Only some starts reach its moments, and DFT often gives such a metal moments that the real one lacks, so this one's may not be real."]}, "run_times": {"this_property": ["Our DFT code, r²SCAN single point with Bader charges (10 atoms, 432 k-points, spin-polarised): 47 s on 16 vCPUs (Intel Xeon)."]}}